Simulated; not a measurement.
{"formula": "MgZn3", "space_group": "P6_3/mmc", "property": "plasma frequency and Fermi velocity", "method": {"name": "r²SCAN", "program": "The DFT code and BoltzTraP2 26.3.1", "known_error": "In our tests on 28 metals, its plasma frequencies missed the measured ones by 13% in the median and were mostly too high, most of all in the magnets Fe and FeSn, at 1.7 and 2.6 times the measured."}, "notes": ["BoltzTraP2 interpolated the bands from 896 irreducible k-points. The sums over the Fermi surface are at 300 K, without spin–orbit coupling. The plasma frequency is Drude's, unscreened. All electrons are taken to have one mean free path λ, which isn't calculated. Correlations that make electrons heavier are left out."], "caution": "The crystal's structure or ground state is in some doubt; see the notes after the results.", "structure": {"cell": {"a": 5.738, "c": 4.37}, "sites": [["Mg", "2c", "1/3", "2/3", 0.25], ["Zn", "6h", 0.8402, 0.6804, 0.25]], "relaxed_in": "r²SCAN", "starting_structure": "a calculated one from the Materials Project"}, "values": {"plasma_frequency_eV": 7.1, "rms_fermi_velocity_1e5_m_per_s": 11.4, "resistivity_times_mean_free_path_1e-16_ohm_m2": 11.6, "lowest_plasma_frequency_eV": 7.01, "highest_plasma_frequency_eV": 7.26, "resistivity_times_mean_free_path_along_best_axis_1e-16_ohm_m2": 11.0, "resistivity_times_mean_free_path_along_worst_axis_1e-16_ohm_m2": 11.8}, "ground_state": {"method": "r²SCAN", "program": "dft", "energy_above_hull_meV_per_atom": 69, "magnetic_order": "none"}, "notes_on_the_results": {"notes": ["The plasma frequency is 7.01 eV in the ab plane and 7.26 along c, with a root mean square of 7.10. On their own k-mesh, these sums have 0.23 states per eV and atom at the Fermi level.", "The resistivity times λ is 11.8 × 10⁻¹⁶ Ω m² in the ab plane and 11.0 along c, with a harmonic mean of 11.6.", "The remaining notes are on the crystal's structure and ground state.", "Another structure of this formula, one from Alexandria in space group R-3m, lies 45 meV per atom below the crystal."]}, "run_times": {"this_property": ["r²SCAN single point with band energies, 2 runs (8 atoms, 441 k-points): 8 s (bands at 60 k-points) and 9 s (bands at 152 k-points) on 4 vCPUs (AMD EPYC).", "r²SCAN single point with band energies, 5 runs (8 atoms, 441 k-points): from 5 s (bands at 330 k-points) to 12 s (bands at 320 k-points) on 16 vCPUs, summing to 41 s.", "BoltzTraP2, band interpolation and Boltzmann transport, 4 runs (8 atoms, 7 bands): from 12 s (60 irreducible k-points) to 17 s (896 irreducible k-points) on 4 vCPUs (Intel Xeon), summing to 54 s.", "Together these used 16 vCPU-minutes."]}}